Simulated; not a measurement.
{"property": "core-level binding energies and their shifts (XPS)", "surface": "bare NiSi(010), in the setting Pnma, whose b is the shortest axis", "species": "H2S (hydrogen sulfide), after a reaction on the surface. It is split into SH (bonded to the surface's Si) and H (bonded to the surface's Si). Within the adsorbate 1 S–H bond opened.", "structure_from": "r²SCAN+rVV10 in our DFT code relaxed it, after a search with a learned potential. That search was for the whole adsorbate and met this product on the way, so other products may lie lower, and the barrier to it wasn't calculated. In that functional it lies at -2.02 eV from the clean slab and the free adsorbate.", "series": ["Core levels of the products of the adsorption of the hydrides of Si, P, S and Cl on bare NiSi(010), in the setting Pnma, whose b is the shortest axis, changing the element", "Core levels of the products of the adsorption of the hydrides of group 16 on bare NiSi(010), in the setting Pnma, whose b is the shortest axis, changing the element", "Core levels of the products of the adsorption of H2S and the thiols, RSH, on bare NiSi(010), in the setting Pnma, whose b is the shortest axis, changing the group R", "Core levels of the products of the adsorption of H2S on bare silicides and aluminides, changing the compound"], "slab": "The slab was cut from the bulk crystal, with 5 atomic layers. The lowest 2 are held at the bulk's places. Here its cell has 40 Ni, 40 Si, S and 2 H in all, on 1.13 nm², which makes 0.89 of the added species per nm². This five-layer slab takes a (1×2) distortion of up to 0.5 Å, which is calculated and not a measured one, and an adsorbate can change it. The clean face is metastable, as a rearranged form of a slab of 80 atoms lies about 0.1 eV lower in r²SCAN+rVV10.", "definition": "A binding energy is the energy that takes one electron out of that atom's core shell, with the other electrons relaxed and the nuclei held, as in the main line of an X-ray photoelectron spectrum (XPS). It counts from the Fermi level. For a shift from a gas, the clean face's work function is added. A shift is this line less the other, so that a positive one is a higher binding energy. Its initial-state part is the change in the depth of the shell's Kohn–Sham level without a hole, and its final-state part is the rest, which is negative where the hole is better screened. Satellites, multiplets and vibrations are left out.", "method": "Plane-wave PAW DFT in VASP 6.6.1, in r²SCAN, RPBE and PBEsol, all on that one structure, with a cutoff of 450 eV, real-space projectors, Gaussian smearing of 0.15 eV, a shifted 3×3 mesh, and the Coulomb kernel cut off across the vacuum. The PAW files are Ni, Si_GW, S_GW and H. Each energy is the difference of two self-consistent total energies, with and without the hole (ΔSCF). The hole is spherical and has no spin, and the rest of the core is frozen. The runs have no spin. The electron goes to the Fermi level. Our own classical correction, for a charge and its mirror image with the calculated dipole, takes out the repulsion of the hole's periodic images. Charges are Bader's, from critic2, and count the hole's own. They're only a rough guide to a shift, since a hole makes its atom's basin swell, and the border between two atoms of one element moves easily. So a species' gain of Bader electrons overstates what the hole draws from the slab, most of all where its atom is bonded to the surface. A bond here is a distance within about 0.4 Å of the sum of two covalent radii.", "scale": "The calculation gives only differences, so each functional is made to match one measured line of each element, which no shift depends on: S 2p3/2 at 170.2 eV in H2S gas (as given by Jolly, 1980); Si 2p3/2 at 107.1 eV in SiH4 gas (our estimate from the 107.3 eV that Ozaki et al., 2016 give for Si 2p, which we take for the doublet's centre); Ni 2p3/2 at 852.8 eV from the Fermi level in NiAl (as given by Hsu et al., 1988).", "known_errors": "Our lab check was on faces of metals, clean and with atoms or small molecules. r²SCAN missed 19 measured shifts of the substrate's own top atoms by 0.07 eV on average, or 20% of their mean size (RPBE by 0.06 eV and PBEsol by 0.06 eV), and by 0.1 at most, and had the right sign in 15 of the 15 of 0.2 eV or more. It missed 34 binding energies by 0.20 eV on average, or 0.05% (RPBE by 0.26 eV and PBEsol by 0.27 eV), and by 0.7 at most. In a change of those from one species or surface to another it missed by 0.29 eV, or 23% of the changes' mean size. That met our own marks. It had no case like this one, with such a species on this sort of substrate, so these values' errors may be larger. The scale of Ni is set in a metallic crystal, and carries over to other materials less well. On such scales r²SCAN's binding energies of gases were off from measurements by -0.1 to +0.1 eV for Sn, -1.2 to -0.3 eV for Ti, -1.1 to -0.3 eV for Cr, +0.3 to +0.4 eV for Fe and +0.2 to +0.9 eV for Co (at most 0.3%), and no other element was tested. A distance between such a line and another element's has that error too, and shifts between like compounds should be surer. On the molecules by which we chose the PAW files, r²SCAN's shifts differed on average from those of all-electron PySCF, whose whole core relaxes, by 0.29 eV for S (6%; 6 molecules; 0.05 eV in the final-state part alone), 0.18 eV for Si (7%; 6 molecules; 0.11 eV in the final-state part alone) and 0.08 eV for Ni (8%; 3 molecules; 0.23 eV in the final-state part alone). In tests on Al, Cu or Ru, a line moved by 0.02 eV on average and 0.07 at most with the holes twice as far apart, at the same coverage (6 holes, in PBEsol); by 0.01 eV on average and 0.02 at most with a finer k-mesh (6 holes, in PBEsol); by 0.04 eV on average and 0.14 at most with a cutoff of 600 eV and exact projectors (6 holes, in r²SCAN). At the top of a tall species the holes' distance moved one by 0.11 eV. No thicker slab of a metal was tested. No shift of a surface species from a free molecule was checked against measurements, and such a one also has the error of the face's vacuum level. The lines are for this coverage, and include the field of the species in the other cells. In three PBEsol tests outside metals, a quarter of the coverage moved a line by 0.14 to 0.37 eV, or 14 to 27% of the species' change to the vacuum level. A line also depends on its structure: bonds 0.02 Å shorter moved one molecule's Hf 4f by 0.22 eV.", "substrate": {"about": "Its own lines are of a hole in a supercell of 96 atoms of the bulk crystal, at the slab's calculated lattice. The scales' crystals have lattices of their own, so even a pure metal's line can differ a little from the one that sets its scale.", "binding_energy_eV": {"Ni 2p3/2": {"r²SCAN": 853.74, "RPBE": 853.68, "PBEsol": 853.66}, "Si 2p3/2": {"r²SCAN": 99.57, "RPBE": 99.68, "PBEsol": 99.77}}, "clean_face's_work_function_eV": {"r²SCAN": 4.72, "RPBE": 4.54, "PBEsol": 4.73}, "work_function_with_the_species_in_r²SCAN_eV": 4.74}, "lines": [{"line": "S 2p3/2", "atom": "S1", "which_is": "S in SH, bonded to H, and to Si of the surface", "atoms_like_it_with_itself": 1, "bond_lengths_ang": {"H": [1.35], "surface Si": [2.16]}, "height_over_the_clean_face's_outermost_heavy_atom_ang": 2.1, "binding_energy_eV": {"r²SCAN": 162.07, "RPBE": 162.09, "PBEsol": 162.1}, "shifts": [{"from": "free H2S's S bonded to 2 H", "eV": {"r²SCAN": -3.41, "RPBE": -3.57, "PBEsol": -3.37}, "initial-state_part_in_r²SCAN_eV": 0.11, "final-state_part_in_r²SCAN_eV": -3.52}], "in_r²SCAN": {"bader_charge_without_and_with_the_hole_e": [-0.61, -0.43], "species'_gain_of_bader_electrons_with_the_hole": 0.44, "correction_for_the_hole's_images_already_included_eV": -0.03}}, {"line": "Si 2p3/2", "atom": "Si2", "which_is": "surface Si bonded to 4 Ni and Si, and to S of the species", "atoms_like_it_with_itself": 1, "bond_lengths_ang": {"Ni": [2.27, 2.39, 2.43, 2.43], "Si": [2.49], "species S": [2.16]}, "height_over_the_clean_face's_outermost_heavy_atom_ang": 0.1, "binding_energy_eV": {"r²SCAN": 99.55, "RPBE": 99.62, "PBEsol": 99.74}, "shifts": [{"from": "the substrate's own line", "eV": {"r²SCAN": -0.02, "RPBE": -0.05, "PBEsol": -0.03}, "initial-state_part_in_r²SCAN_eV": -0.09, "final-state_part_in_r²SCAN_eV": 0.07}], "in_r²SCAN": {"bader_charge_without_and_with_the_hole_e": [0.84, -0.08], "correction_for_the_hole's_images_already_included_eV": 0.0}}, {"line": "Si 2p3/2", "atom": "Si3", "which_is": "surface Si bonded to H, 4 Ni and Si", "atoms_like_it_with_itself": 1, "bond_lengths_ang": {"H": [1.5], "Ni": [2.27, 2.39, 2.44, 2.45], "Si": [2.48]}, "height_over_the_clean_face's_outermost_heavy_atom_ang": 0.1, "binding_energy_eV": {"r²SCAN": 99.13, "RPBE": 99.23, "PBEsol": 99.33}, "shifts": [{"from": "the substrate's own line", "eV": {"r²SCAN": -0.44, "RPBE": -0.45, "PBEsol": -0.44}, "initial-state_part_in_r²SCAN_eV": -0.54, "final-state_part_in_r²SCAN_eV": 0.1}], "in_r²SCAN": {"bader_charge_without_and_with_the_hole_e": [0.86, -0.06], "correction_for_the_hole's_images_already_included_eV": 0.0}}], "agreement_of_the_functionals": {"shifts_whose_sign_they_agree_on": 2, "shifts_whose_sign_they_disagree_on": 0, "other_shifts_within_0.1_eV_of_zero_in_one_or_more": 1, "their_mean_span": "0.08 eV, or 7% of the shifts' mean size"}, "clean_face's_top_atoms'_binding_energies_in_r²SCAN_eV": ["Si bonded to 4 Ni and Si, 0.0 Å deep: 98.99", "Si bonded to 5 Ni, 0.0 Å deep: 99.49", "Si bonded to 6 Ni and Si, 1.7 Å deep: 99.35"], "structure": {"about": "In Å, with z along the outward normal. The atoms with lines are numbered, and the rest of the species and the slab's nearest atoms follow.", "cell_ang": [[10.179, 0.0, 0.0], [0.0, 11.095, 0.0], [0.0, 0.0, 20.0]], "atoms": ["S1 0.00 0.00 0.00", "Si2 -0.46 -0.82 -1.95", "Si3 -5.55 -0.81 -1.93", "H -0.24 -1.14 0.67", "H -5.17 -0.25 -0.59", "Ni -7.26 -2.31 -2.11", "Ni -2.17 -2.30 -2.13", "Ni -7.13 0.19 -3.41", "Ni -2.05 0.19 -3.42", "Ni 0.49 0.78 -3.50", "Ni 0.41 -3.07 -2.21", "Ni -4.68 -3.08 -2.21", "Ni -4.60 0.79 -3.51", "Si -3.72 -1.40 -3.48", "Si 1.40 -1.41 -3.49", "Si -1.17 -3.31 -3.78", "Si -6.27 -3.30 -3.78", "Si -0.44 -0.34 -5.28", "Si -5.54 -0.34 -5.28", "Si -8.10 1.84 -2.07"]}, "run_times": ["the ground state of a slab in VASP, in PBEsol and then RPBE and then r²SCAN (83 atoms): 1,328 s on 16 vCPUs (AMD EPYC).", "a core hole of a slab in VASP, in PBEsol and then RPBE and then r²SCAN, 3 runs (83 atoms): 1,218 to 1,748 s each on 16 vCPUs (AMD EPYC, Intel Xeon)."]}